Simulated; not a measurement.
{"formula": "Sr8AuBi5", "space_group": "I-4", "property": "refractive index and optical absorption", "method": {"name": "r²SCAN+rVV10 by independent particles, moved to HSE06's gap, without excitons, local fields, phonons or spin–orbit coupling", "program": "dft", "known_error": "In our test on PbTe, whose gap spin–orbit coupling nearly closes, this method falsely made it a solar cell of 28% efficiency."}, "notes": ["If p, d or f levels of Au and Bi form a band edge, spin–orbit coupling mixes them, which can brighten a weak or forbidden transition, though not one that parity forbids.", "The onsets share the error of HSE06's gap. In our tests on 56 compounds of Tl, Pb or Bi, HSE06 without spin–orbit coupling missed the measured gap by 0.5 eV on average, and was usually too wide.", "Coordinates of k are in the reciprocal axes of the conventional cell.", "The remaining notes are on the crystal's structure and ground state.", "The ground state's two gaps alone don't show whether spin–orbit coupling has inverted the bands.", "Without spin–orbit coupling, the gap in r²SCAN+rVV10 of a compound of Pb, Bi or Po can be far wider than the real one, as it is in PbTe and Bi₂Te₃.", "With spin–orbit coupling a gap in r²SCAN+rVV10 is usually too narrow, unless the bands are inverted, so it needn't be nearer the real one than the gap without."], "caution": "Some of these results are doubtful; see the notes after them.", "structure": {"cell": {"a": 10.045, "c": 10.064}, "sites": [["Sr", "8g", 0.0707, 0.3257, 0.9515], ["Sr", "8g", 0.0759, 0.1817, 0.3135], ["Au", "2a", 0, 0, 0], ["Bi", "2c", 0, 0.5, 0.25], ["Bi", "8g", 0.1305, 0.2505, 0.6323]], "relaxed_in": "r²SCAN+rVV10", "starting_structure": "a calculated one from the Alexandria database"}, "values": {"refractive_index_at_long_wavelengths": 3.41, "electronic_permittivity": 11.6, "refractive_index_at_589_nm": 3.34, "refractive_index_at_589_nm_by_polarisation": {"across c": 3.47, "along c": 3.1}, "birefringence_at_long_wavelengths": 0.135, "birefringence_at_589_nm": 0.368, "abbe_number": null, "onset_of_direct_absorption_at_1_per_μm_eV": 1.2, "onset_above_band_gap_eV": 0.17, "onset_of_direct_absorption_at_10_per_μm_eV": 1.25, "direct_absorption_at_589_nm_per_μm": 32, "efficiency_of_an_ideal_solar_cell_0.5_μm_thick_by_direct_absorption_percent": 27.0}, "ground_state": {"method": "r²SCAN+rVV10", "program": "dft", "energy_above_hull_meV_per_atom": 26, "magnetic_order": "none"}, "notes_on_the_results": {"notes": ["Spin–orbit coupling takes much of HSE06's gap, so this spectrum, which lacks it, may be far from the real one.", "Every transition is moved up by 0.21 eV, which makes the least direct gap 1.20 eV, as in HSE06. The band gap in HSE06 is 1.03 eV, and without phonons nothing is absorbed between the two.", "The transition across r²SCAN+rVV10's least direct gap, at a point near k = (0.39, 0.06, 0), is weak: its Kane energy 2|p|²/m is 0.33 eV, as a mean over polarisations (0.43 across c and 0.11 along c). The first transition at that point whose mean Kane energy is 1 eV or more lies 0.57 eV higher. But absorption is strong just above that gap, so the transition across the least direct gap doesn't describe the edge.", "Up to 8 eV, the mean ε₂, smoothed by 0.1 eV, has peaks of 15 at 2.7 eV and 8.3 at 4.6 eV.", "Light of 589 nm lies above the direct gap, so the index there is the real part of a complex one, which we haven't tested and which can change fast with the wavelength. The mean index rises by 0.5000 from 656 to 486 nm, for an Abbe number of 4.7, which doesn't count, since the crystal absorbs at or near those wavelengths.", "Sunlight (AM1.5G) offers 46.8 mA/cm² above the band gap of 1.03 eV, of which a film 500 nm thick on a mirror, with no reflection at its front, absorbs 40.1 by direct transitions. With only the radiative loss of a perfect absorber with that gap, a film's efficiency would be 27.0%.", "Spin–orbit coupling, which is left out, narrows the least direct gap by 0.52 eV, and may move the onsets by as much. A solar cell's efficiency could be far from this one.", "Spin–orbit coupling may invert these bands, which would make this spectrum's edge false."]}, "run_times": {"this_property": ["HSE06 single point with band energies (14 atoms, 3×3×3 k-mesh, bands at 7 k-points): 59 s on 16 vCPUs (AMD EPYC).", "r²SCAN+rVV10 single point with independent-particle optics (14 atoms, 4×4×4 k-mesh, 213 bands, k·p interpolation between the k-points): 1.8 min on 4 vCPUs (AMD EPYC).", "r²SCAN+rVV10 single point with independent-particle optics (14 atoms, 4×4×4 k-mesh, 1 k-point for the optics, 64 empty bands): 82 s on 4 vCPUs (AMD EPYC).", "Together these used 28 vCPU-minutes."]}}